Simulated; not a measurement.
{"step": "CH3C(O)NCH2* → CH3C(O)NCH* + H*", "face": "Rh(111)", "about": "Part of a network of reactions for the thermal atomic layer deposition of Rh on itself. The slab was cut from the crystal at rev-vdW-DF2's lattice (a = 3.811 Å), and is 6.6 Å thick, with its lowest 50% of atoms held. In rev-vdW-DF2's tests of this slab with Cl, CO and an adatom, a finer k-mesh than the energies' moved an energy of adsorption by up to 0.01 eV (0.6%), a wider cell (where the site was the same) by 0.04 eV (2.1%), and more held layers by 0.06 eV (3.0%), where the percentages are of those energies' mean size. The clean slab has no moment in rev-vdW-DF2, but r²SCAN+rVV10 has a magnetic state that is 3 meV an atom lower, which isn't used.", "method": "Plane-wave PAW DFT in our DFT code. rev-vdW-DF2 made the structures and vibrations, from starts that learned potentials proposed, and r²SCAN+rVV10, optB88-vdW and RPBE are single points on those structures. optB88-vdW is close kin to rev-vdW-DF2, so their agreement shows little, and RPBE has no dispersion, so it binds large fragments too weakly. A star marks what is adsorbed. Each fragment is alone in its cell on a clean face, where a film that grows is crowded and rough. Energies are electronic, with no zero-point energy unless they say so. The slab is Rh64, with its lowest 32 atoms held, in a cell of 1.01 nm² by 25 Å, with a dipole correction. Its k-mesh is 2×2 shifted for structures and 3×3 shifted for energies, which are extrapolated from a Gaussian smearing of 0.2 eV. Each energy had a search for lower electronic states. rev-vdW-DF2's also tested for a magnet, and the other methods have spin only where it found one. Wavenumbers are with the slab held still, so by the reduced mass the stretch of a bond to one of its atoms is too low, by up to about half where that atom is much the lighter. Reactants and products are each at their lowest found, and apart, from runs that aren't among those timed here. Free molecules and solids were relaxed in rev-vdW-DF2 too, in cells and meshes of their own, and each method has one cutoff for them and the slab. Atoms count as bonded within 1.22 times the sum of their covalent radii plus 0.1 Å, and hollows of different stacking aren't told apart.", "search": "The learned potential PET-MAD began 18 scans and 40 guesses with the bonds half made, and refined the lowest, which it also tried at 24 other places. Another learned potential climbed from 32 copies of the lowest tops. DFT tried 3 of the lowest paths, and a lower one may exist. Moves between sites and conformers are taken to be faster than the step. One calculator jumped between all these structures, which is the likely cause of any warning on its trajectory's energy.", "known_errors": ["Against 15 barriers of small molecules on Ru, Rh, Ir and NiAl, derived from measurements (three are those of functionals that match molecular beams, one of them RPBE), the mean absolute error was 0.41 eV (46% of the mean size) in rev-vdW-DF2, 0.50 (55%) in r²SCAN+rVV10, 0.35 (39%) in optB88-vdW and 0.16 (18%) in RPBE. On average rev-vdW-DF2 put the 7 from the gas 0.56 eV (77%) too low, the 5 splittings on the surface 0.29 eV (31%) too low and the 3 recombinations 0.28 eV (22%) too high. In rev-vdW-DF2, 29 differences between them of over 0.2 eV (0.87 on average) were 58% off, and 86% had the right sign. So rev-vdW-DF2 missed our pass mark (0.2 eV and 25%, with differences under 50% off and 85% right in sign). RPBE met it. Trends between faces are barely tested. No measured case had a halogen, a precursor or a large ligand, or was on Mo or a silicide.", "A random 162 steps were searched again on PET-MAD alone, about three times as hard and from another seed. In rev-vdW-DF2 its top was over 0.1 eV lower (about 14% of a typical barrier) in 24, and that much higher in 11. Only 10 of the lower ones were converged saddles that lead to the products, and those were at most 0.5 eV lower.", "As a test of the program alone, VASP made r²SCAN+rVV10 single points on the same structures for 1099 steps of smaller fragments without spin. Its barriers differed from our DFT code's by a mean 0.004 eV (0.6% of their mean size), and by at most 0.03."], "outcome": "The top is a saddle that was converged on DFT's forces, with a negative curvature along its mode. DFT relaxations from its two sides gave the structures before and after it. Those could stop at 0.05 eV/Å, so either may be a shelf and no true minimum.", "top_above_the_reactants_eV": {"rev-vdW-DF2": 0.73, "r²SCAN+rVV10": 0.69, "optB88-vdW": 0.83, "RPBE": 0.79, "range": "0.14 eV, 18% of their mean size (0.14 eV without RPBE)"}, "top_above_the_free_molecule_eV": {"rev-vdW-DF2": -1.74, "r²SCAN+rVV10": -2.17, "optB88-vdW": -1.6, "RPBE": -0.29, "range": "1.88 eV, 130% of their mean size (0.57 eV without RPBE)", "signs": "agree"}, "reaction_energy_eV": {"rev-vdW-DF2": 0.09, "r²SCAN+rVV10": 0.01, "optB88-vdW": 0.19, "RPBE": 0.15, "range": "0.18 eV, 164% of their mean size (0.18 eV without RPBE)", "signs": "too near zero to tell"}, "rates": {"about": "By transition-state theory, at kT/h over the highest in free energy of the top and the two sides, with no tunnelling, diffusion or count of equivalent paths. Where two fragments meet, a constant is per site, and is to be multiplied by both coverages. The adsorbate's atoms vibrate harmonically on a rigid slab, with imaginary modes and those under 50 cm⁻¹ raised to that, which understates the entropy of what is loosely bound.", "°C": [200, 300, 400], "forward": {"rev-vdW-DF2_zero_point_change_to_the_top_eV": -0.15, "rev-vdW-DF2_prefactor_over_the_top_at_300_°C_per_s": "1.2e+13", "log10_rate_constant_per_s": {"rev-vdW-DF2": [6.9, 8.0, 8.8], "r²SCAN+rVV10": [7.2, 8.3, 9.1], "optB88-vdW": [5.7, 7.1, 8.0], "RPBE": [6.2, 7.4, 8.3], "range": [1.5, 1.2, 1.1], "range_without_RPBE": [1.5, 1.2, 1.1]}}, "backward": {"rev-vdW-DF2_zero_point_change_to_the_top_eV": 0.0, "rev-vdW-DF2_prefactor_over_the_top_at_300_°C_per_s": "1.3e+13", "log10_rate_constant_per_s": {"rev-vdW-DF2": [6.3, 7.5, 8.4], "r²SCAN+rVV10": [5.8, 7.1, 8.0], "optB88-vdW": [6.2, 7.5, 8.4], "RPBE": [6.3, 7.5, 8.4], "range": [0.5, 0.4, 0.4], "range_without_RPBE": [0.5, 0.4, 0.4]}}, "from_the_gas": {"about": "Of an ideal gas that is trapped at every collision, and then either leaves or takes this step, on 15 sites a nm².", "collisions_per_site_and_s_at_10_Pa": [9600.0, 8700.0, 8000.0], "log10_chance_per_collision": {"rev-vdW-DF2": [0.0, 0.0, 0.0], "r²SCAN+rVV10": [0.0, 0.0, 0.0], "optB88-vdW": [0.0, 0.0, 0.0], "RPBE": [-2.1, -2.7, -3.1], "range": [2.1, 2.7, 3.1], "range_without_RPBE": [0.0, 0.0, 0.0]}}}, "in_rev-vdW-DF2": {"apart": {"CH3C(O)NCH2*": "C to 1 Rh; N to 2 Rh; O to 1 Rh", "CH3C(O)NCH*": "C to 2 Rh; N to 2 Rh; O to 1 Rh", "H*": "H to 3 Rh"}, "along_the_path": {"before": {"eV_against_the_top_on_the_structures_mesh": -0.68, "parting_C1–H2_Å": 1.1, "bonded": "C to 1 Rh; N to 2 Rh; O to 1 Rh"}, "top": {"eV_against_the_top_on_the_structures_mesh": 0.0, "parting_C1–H2_Å": 1.51, "bonded": "C to 2 Rh; H to 1 Rh; N to 2 Rh; O to 1 Rh"}, "after": {"eV_against_the_top_on_the_structures_mesh": -0.59, "parting_C1–H2_Å": 2.82, "bonded": "C to 2 Rh; H to 3 Rh; N to 2 Rh; O to 1 Rh"}}, "at_the_top": {"bonds_to_the_slab_Å": {"C1–Rh(s)": [2.03, 2.15], "H2–Rh(s)": [1.64], "N4–Rh(s)": [2.1, 2.19], "O10–Rh(s)": [2.15]}, "own_bonds_Å": {"C1–N4": 1.39, "N4–C5": 1.38, "C5–C6": 1.5, "C5–O10": 1.25}, "bader_charge_e": -0.45, "bader_charges_e": {"C1": 0.22, "N4": -1.09, "C5": 1.25, "C6": 0.02, "O10": -1.07}, "work_function_eV": {"clean": 5.43, "with_it": 4.26}, "d_band_centre_of_the_bonded_atoms_when_clean_eV": -1.77, "largest_move_of_a_slab_atom_Å": 0.15, "wavenumbers_cm-1": "789i 45 112 144 154 216 236 255 315 515 530 543 613 642 818 897 978 1002 1159 1196 1271 1343 1408 1424 1503 1817 2946 3009 3012 3065", "structure_Å": "C1 0.00 0.00 1.69; H2 -1.50 0.20 1.75; H3 0.14 -0.69 2.54; N4 0.70 1.20 1.70; C5 1.67 1.58 2.60; C6 1.55 1.16 4.04; H7 0.52 1.23 4.40; H8 2.22 1.78 4.65; H9 1.88 0.11 4.14; O10 2.63 2.27 2.20; Rh(s) -1.31 -0.06 0.14; Rh(s) 1.43 -0.08 0.09; Rh(s) 0.08 2.33 0.04; Rh(s) 2.84 2.35 0.06"}}, "notes": ["No barrier was sought between the gas and its adsorbed state."], "run_times": ["a search for a fragment's poses with the learned potential PET-MAD (74 atoms): 647 s on 16 vCPUs (Intel Xeon).", "a search for a step's saddles with the learned potential PET-MAD (74 atoms): 788 s on 16 vCPUs (AMD EPYC).", "rev-vdW-DF2 search for a saddle and its ends in our DFT code, with the learned potential PET-MAD choosing the steps (74 atoms): 1,088 s on 16 vCPUs (Intel Xeon).", "rev-vdW-DF2 relaxation of a slab in our DFT code (64 atoms): 27 s on 16 vCPUs (AMD EPYC).", "rev-vdW-DF2 single point on a slab in our DFT code, with a search for lower electronic states, 3 runs (64 to 74 atoms): 18 to 775 s each on 16 vCPUs (AMD EPYC, Intel Xeon).", "r²SCAN+rVV10 single point on a slab in our DFT code, with a search for lower electronic states, 2 runs (64 to 74 atoms): 101 to 211 s each on 16 vCPUs (AMD EPYC, Intel Xeon).", "optB88-vdW single point on a slab in our DFT code, with a search for lower electronic states, 2 runs (64 to 74 atoms): 40 to 75 s each on 16 vCPUs (AMD EPYC).", "RPBE single point on a slab in our DFT code, with a search for lower electronic states, 2 runs (64 to 74 atoms): 29 to 117 s each on 16 vCPUs (AMD EPYC, Intel Xeon).", "searches for saddles and their ends with a learned potential, and not DFT (74 atoms): 12 s on one shared H100.", "rev-vdW-DF2 force constants of an adsorbate by finite differences in our DFT code, 2 runs (74 atoms): 1,083 to 1,131 s each on 16 vCPUs (Intel Xeon)."]}